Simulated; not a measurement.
{"formula": "V2CrMn", "space_group": "P4/mmm", "property": "electric field gradients and quadrupole couplings", "method": {"name": "r²SCAN", "program": "dft", "known_error": "In our tests on 74 crystals, none a known magnet or with a U, 83 quadrupole couplings lay typically 10% from the measured ones, but small ones can be far off, and in four salts with nearly degenerate d orbitals Fe's Mössbauer splittings were mostly 1.6 to 3 times too large."}, "notes": ["The gradients are for atoms at rest. Vzz is the tensor's principal value of largest size. A coupling is the size of eQVzz/h, for the isotope's tabulated quadrupole moment Q (Stone, IAEA, INDC(NDS)-0833, 2021).", "The gradients are those of the magnetic state, whose order, uneven filling of the orbitals or slight distortion can give a site a gradient or an asymmetry that the structure's symmetry forbids. Where it makes a site's atoms differ, the largest is given. An NQR line leaves out the hyperfine field of that order, which would split it.", "The remaining notes are on the crystal's structure and ground state.", "r²SCAN puts the magnetic metals Cr, Fe and Co too low in energy beside many of their compounds, so one that has been made can seem unstable, most of all where that element is among its competing phases.", "r²SCAN can give a metal moments that are too large, or that the real one lacks, and can choose the wrong order."], "caution": "Some of these results are doubtful; see the notes after them.", "structure": {"cell": {"a": 2.942, "c": 5.872}, "sites": [["V", "2g", 0, 0, 0.2493], ["Cr", "1c", 0.5, 0.5, 0], ["Mn", "1d", 0.5, 0.5, 0.5]], "relaxed_in": "r²SCAN", "starting_structure": "a calculated one from the Open Quantum Materials Database"}, "values": {"sites": {"V": {"Vzz_1e21_V_per_m2": 0.03}, "Cr": {"Vzz_1e21_V_per_m2": 1.65, "asymmetry": 0.0, "isotope": "53Cr", "quadrupole_coupling_size_MHz": 5.99, "highest_NQR_line_MHz": 3.0}, "Mn": {"Vzz_1e21_V_per_m2": -1.53, "asymmetry": 0.0, "isotope": "55Mn", "quadrupole_coupling_size_MHz": 12.2, "highest_NQR_line_MHz": 3.67}}}, "ground_state": {"method": "r²SCAN", "program": "dft", "energy_above_hull_meV_per_atom": 6, "magnetic_order": "ferrimagnetic"}, "notes_on_the_results": {"notes": ["At V, a coarser mesh of k-points changes the gradient by 23%.", "By Löwdin's projections, V's d orbitals hold 3.94 electrons, and dxy + dx²−y² − (dxz + dyz)/2 − dz² is 0.00, with z along the axis of Vzz. These counts move charge from anions to cations, so they compare only between sites with like neighbours, and to about 0.03 electron. A positive imbalance makes Vzz more positive, but uneven p orbitals, which aren't counted, often outweigh it.", "At Cr and Mn, a coarser mesh of k-points may change the gradient by up to a quarter, or by 0.04 × 10²¹ V/m² where it is small.", "At V the asymmetry comes out as 0.00, with Vzz along c, and 51V's coupling and highest NQR line as 0.041 and 0.009 MHz. Only Vzz is given as a value, and it shows only that the gradient is near zero, since in a metal so small a one may be mostly the k-mesh's noise.", "The remaining notes are on the crystal's structure and ground state.", "The crystal lies 6 meV per atom above another structure of this formula, one from the Materials Project in space group Fm-3m."]}, "run_times": {"this_property": ["r²SCAN single point with electric field gradients, 2 runs (4 atoms, spin-polarised): 31 s (7,938 k-points) and 89 s (18,954 k-points) on 16 vCPUs (AMD EPYC).", "r²SCAN single point (4 atoms, 4,096 k-points, spin-polarised): 2.0 min on 4 vCPUs (Intel Xeon).", "Together these used 40 vCPU-minutes."]}}